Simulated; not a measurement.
{"step": "Si2Cl6* → 2 SiCl3*", "covered_by": "F*, 15 in the cell, or 12.1 a nm²", "face": "tetragonal MoSi₂(112)", "about": "Part of a network of reactions for the thermal atomic layer deposition of MoSi2 on itself. The slab was cut from the crystal at rev-vdW-DF2's lattice (a = 3.215, c = 7.867 Å), and is 8.3 Å thick, with its lowest 57% of atoms held and Si outermost. In rev-vdW-DF2 it had the lowest surface energy of 19 endings of 9 low-index faces that aren't polar, each in its smallest cell, at chemical potentials midway between those of the film's equilibria with its two neighbouring solids. In rev-vdW-DF2's tests of this slab with Cl, CO and an adatom, a finer k-mesh than the energies' moved an energy of adsorption by up to 0.02 eV (1.8%), a wider cell (where the site was the same) by 0.03 eV (2.3%), and more held layers by 0.09 eV (7.4%), where the percentages are of those energies' mean size. Its outer atoms shift off their symmetric places, in patterns that lie within 0.02 eV a cell of one another. The film is taken to be this form of the crystal, though it may grow in another, or be amorphous.", "method": "Plane-wave PAW DFT in our DFT code. rev-vdW-DF2 made the structures and vibrations, from starts that learned potentials proposed, and r²SCAN+rVV10, optB88-vdW and RPBE are single points on those structures. optB88-vdW is close kin to rev-vdW-DF2, so their agreement shows little. RPBE has no dispersion, so it binds large fragments too weakly, to the slab and to each other. A star marks what is adsorbed. Energies are electronic, with no zero-point energy unless they say so. PET-MAD ran with D3 dispersion. The slab is Mo24Si60, with its lowest 48 atoms held, in a cell of 1.24 nm² by 30 Å, with a dipole correction. Its k-mesh is 2×2 shifted for structures and 3×3 for energies, which are extrapolated from a Gaussian smearing of 0.2 eV. Each energy had a search for lower electronic states. rev-vdW-DF2's also tested for a magnet, and the other methods have spin only where it found one. In a bond or a structure the slab's atoms are marked (s) and the layer's (l), and z is from the slab's highest atom under the layer alone. Atoms count as bonded within 1.22 times the sum of their covalent radii plus 0.1 Å, and hollows of different stacking aren't told apart. Wavenumbers are with the slab held still, so by the reduced mass the stretch of a bond to one of its atoms is too low, by up to about half where that atom is much the lighter. The layer is held still too, so the stretch of a heavy atom's bond to one of its light atoms can be several times too low. The layer's copies are spectators, and whatever the equation names is added to them. Every structure has that same count, which stay whole on the slab but are arranged anew, and its energy is taken against the layer alone, as its own search arranged it, which needn't be the lowest way. What is added can squeeze the spectators into the rest of a small cell, which can cost more than on a wide face at this coverage. Only a metal atom that is added, bare or in a complex, may bond to spectators, and not if one of its ligands is their like. Any other bond to one counts as another species, and so as another step. Whether such a layer would form, or last at a process's temperature, isn't tested here. Each reactant and product is at its lowest found, in a cell of its own with the whole layer. But Si2Cl6* was sought by landing the free molecule, so a lower form may lie behind a barrier. A path may pass through such a form, and the values still count from the given one.", "the_layer_alone_in_rev-vdW-DF2": {"copies_by_their_bonds": {"F to 1 Si": 11, "F to 1 Mo and 1 Si": 4}, "it_rebuilds_the_face": "It moves atoms of the slab by up to about 1.6 Å."}, "search": "The learned potential PET-MAD began 36 scans and 80 guesses with the bonds half made, tried tops in 272 further arrangements of the spectators, and refined the lowest. DFT tried 2 of its lowest paths, and a lower one may exist. Moves between sites, of the spectators too, are taken to be faster than the step.", "known_errors": ["Against 15 barriers of small molecules on Ru, Rh, Ir and NiAl, derived from measurements (three are those of functionals that match molecular beams, one of them RPBE), the mean absolute error was 0.41 eV (46% of the mean size) in rev-vdW-DF2, 0.50 (55%) in r²SCAN+rVV10, 0.35 (39%) in optB88-vdW and 0.16 (18%) in RPBE. On average rev-vdW-DF2 put the 7 from the gas 0.56 eV (77%) too low, the 5 splittings on the surface 0.29 eV (31%) too low and the 3 recombinations 0.28 eV (22%) too high. In rev-vdW-DF2, 29 differences between them of over 0.2 eV (0.87 on average) were 58% off, and 86% had the right sign. So rev-vdW-DF2 missed our pass mark (0.2 eV and 25%, with differences under 50% off and 85% right in sign). RPBE met it. Trends between faces are barely tested. No measured case had a halogen, a precursor or a large ligand, or was on Mo or a silicide.", "That check is of clean faces. Among spectators only two values were checked, water's binding among O on Ru and CO's barrier to burning among O on Rh (with 0.44 of a layer, against the measured 0.5), and the mean absolute error was 0.18 eV (20% of the mean size) in rev-vdW-DF2, 0.33 (37%) in r²SCAN+rVV10, 0.18 (21%) in optB88-vdW and 0.27 (30%) in RPBE. These are too few for a pass.", "A lower arrangement may exist. A fragment that is no step's reactant has seldom had such a start.", "Of 161 random states and tops on covered faces, a search twice as long from another seed found one lower by over 0.1 eV for 29 (18%), by 1.12 eV at most, and only a higher one for 25. It found one for 1 of the 2 that had none.", "In 14 random cases with no spin in the narrower cells, VASP's r²SCAN+rVV10 gave the saddles' heights over their two ends within 0.008 eV of this program's on average (1.0% of their mean size), and 0.04 eV at worst."], "outcome": "On the lowest proposed path DFT couldn't converge this step's saddle, so the barrier is only an estimate, which may be too high or too low. The top is no stationary point: DFT relaxed it with its reacting coordinates held where PET-MAD's path was highest, and with springs on any other bond within the adsorbate that was about to part. Its distances from the slab were held too, as a first relaxation slid away from that point or was otherwise unsound. ", "in_rev-vdW-DF2": {"apart": {"Si2Cl6*": "it lies clear of the slab"}, "at_the_top": {"bonds_to_the_slab_Å": "none, and the nearest contact is 3.32 Å", "own_bonds_Å": {"Cl1–Si2": 2.05, "Si2–Cl3": 2.05, "Si2–Cl4": 2.06, "Si5–Cl6": 2.05, "Si5–Cl7": 2.03, "Si5–Cl8": 2.03}, "bader_charge_e": 0.24, "bader_charges_e": {"Cl1": -0.69, "Si2": 2.12, "Cl3": -0.7, "Cl4": -0.7, "Si5": 2.22, "Cl6": -0.68, "Cl7": -0.67, "Cl8": -0.67}, "work_function_eV": {"the_layer_alone": 6.56, "with_it": 5.87}, "moment_of_the_cell_μB": 0.14, "wavenumbers_cm-1": "74i 4i 13 15 24 27 37 43 54 63 71 81 142 156 157 160 162 202 359 407 560 567 580 597", "to_the_nearest_spectators_Å": ["Si5–F(l) 3.09", "Cl6–F(l) 3.12", "Cl8–F(l) 3.15"]}}, "notes": ["The clean face's top is no saddle.", "The top's structure and vibrations were found without spin. Its single point has spin, which lowers it by 0.06 eV in rev-vdW-DF2.", "The two faces' tops are bound in unlike ways, so their difference includes a change of path.", "In RPBE the reactant lies above the free molecule at this structure, so barriers and rates from that state mean little there."], "notes_on_the_results": {"doubts": ["Si2Cl6*, with the layer, moves an atom of the slab by about 1.57 Å, so it doesn't simply lie on the face as that was cut.", "The top, with the layer, moves an atom of the slab by about 1.58 Å, so it doesn't simply lie on the face as that was cut."]}, "run_times": ["a search for a fragment's layers with the learned potential PET-MAD (113 atoms): 2,383 s on 16 vCPUs (AMD EPYC).", "anneals by molecular dynamics, and relaxations with a learned potential, and not DFT (99 atoms): 101 s on one shared H100.", "relaxations with a learned potential, and not DFT (99 atoms): 3 s on one shared H100.", "rev-vdW-DF2 relaxation of a slab in our DFT code, 4 runs (99 atoms): 66 to 142 s each on 16 vCPUs (AMD EPYC).", "rev-vdW-DF2 single point on a slab in our DFT code, with a search for lower electronic states, 4 runs (99 to 107 atoms): 48 to 462 s each on 16 vCPUs (AMD EPYC, Intel Xeon).", "a search for a fragment's poses with the learned potential PET-MAD (92 atoms): 610 s on 16 vCPUs (AMD EPYC).", "a search for a step's saddles with the learned potential PET-MAD, 2 runs (92 to 107 atoms): 4,203 to 6,104 s each on 16 vCPUs (AMD EPYC).", "a search for a fragment's poses among spectators with the learned potential PET-MAD (107 atoms): 945 s on 16 vCPUs (Intel Xeon).", "rev-vdW-DF2 search for a saddle and its ends in our DFT code, with the learned potential PET-MAD choosing the steps, 2 runs (107 atoms): 4,103 to 4,352 s each on 16 vCPUs (AMD EPYC, Intel Xeon).", "r²SCAN+rVV10 single point on a slab in our DFT code, with a search for lower electronic states (99 atoms): 211 s on 16 vCPUs (AMD EPYC).", "optB88-vdW single point on a slab in our DFT code, with a search for lower electronic states (99 atoms): 46 s on 16 vCPUs (AMD EPYC).", "RPBE single point on a slab in our DFT code, with a search for lower electronic states (99 atoms): 29 s on 16 vCPUs (AMD EPYC).", "rev-vdW-DF2 relaxation of a held top in our DFT code, with the learned potential PET-MAD choosing the steps (107 atoms): 101 s on 16 vCPUs (AMD EPYC).", "r²SCAN+rVV10 single point on a slab in our DFT code, with a search for lower electronic states (107 atoms): 635 s on 32 vCPUs (AMD EPYC).", "optB88-vdW single point on a slab in our DFT code, with a search for lower electronic states (107 atoms): 157 s on 32 vCPUs (AMD EPYC).", "RPBE single point on a slab in our DFT code, with a search for lower electronic states (107 atoms): 151 s on 32 vCPUs (AMD EPYC).", "rev-vdW-DF2 force constants of an adsorbate by finite differences in our DFT code, 2 runs (107 atoms): 321 to 444 s each on 16 vCPUs (AMD EPYC)."]}